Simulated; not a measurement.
{"formula": "Ba2FeRuO6", "space_group": "Fm-3m", "property": "quasiparticle band gap", "method": {"name": "G₀W₀ from r²SCAN, without phonons or spin–orbit coupling", "program": "VASP 6.6.1", "known_error": "In our tests on 16 magnetic insulators of 3d metals, G₀W₀ from r²SCAN missed the measured gap, mostly an optical one, by 0.35 eV on average and by 1.1 at worst, and was usually too narrow."}, "notes": ["The d orbitals of Fe are filled as in the ground state, but neither r²SCAN nor G₀W₀ has a U.", "Whether the gap is direct is judged in the zone of the magnetic cell, which is twice as large as the crystal's primitive cell and folds its bands.", "Spin–orbit coupling on Ru could move the gap by tenths of an eV or more, either way.", "VASP gives the quasiparticle levels, in the ground state's magnetic order, and our own scripts extrapolate them in k-points and basis and interpolate them between k-points.", "The remaining notes are on the crystal's structure and ground state.", "r²SCAN+U can choose the wrong magnetic order, or give one to a crystal that really has none."], "caution": "Some of these results are doubtful; see the notes after them.", "structure": {"cell": {"a": 8.026}, "sites": [["Ba", "8c", 0.25, 0.25, 0.25], ["Fe", "4a", 0, 0, 0], ["Ru", "4b", 0.5, 0.5, 0.5], ["O", "24e", 0.2544, 0, 0]], "relaxed_in": "r²SCAN+U (U = 2.5 eV on Fe)", "starting_structure": "a calculated one from the Alexandria database"}, "values": {"band_gap_eV": 1.63, "gap_type": "direct, or nearly so", "least_direct_gap_eV": 1.63, "numerical_error_eV": 0.07, "band_gap_with_spin_orbit_eV": null, "band_gap_in_r²SCAN_eV": 1.01, "quasiparticle_weight_at_valence_top": 0.69, "quasiparticle_weight_at_conduction_bottom": 0.68}, "ground_state": {"method": "r²SCAN+U", "program": "our DFT code", "energy_above_hull_meV_per_atom": 0, "band_gap_eV": 1.1, "magnetic_order": "antiferromagnetic"}, "notes_on_the_results": {"notes": ["Other k-points, in another valley or along a flat band, lie so near an edge in energy that whether the gap is direct is too close to tell.", "By their charge within the atoms' spheres, the states at the top are 45% O p and 38% Ru d, and those at the bottom 47% Ru d, 19% Fe d and 17% O p. In these runs r²SCAN's own gap is 1.01 eV. The electrons' permittivity ε∞, in the RPA on r²SCAN's orbitals, is 8.8 on the finest mesh, and 7.7 on the one before. The quasiparticles' weights Z are 0.69 at the top and 0.68 at the bottom.", "Convergence: meshes of 4 and 8 k-points, with the screening and the empty bands cut off at 100 eV, put the two edge states 1.70 eV apart. Extrapolating the mesh changes that by −0.02 eV, and extrapolating the basis by −0.05 eV. These steps are numerical, and only their sum is G₀W₀'s gap. The basis's effect was found on a coarse mesh, with cutoffs of up to 330 eV, and carried to these states by a fit on their orbitals. The gap's numerical error is about ±0.07 eV, mostly from the k-mesh.", "With spin–orbit coupling and the spins along c, the gap is 1.59 eV. The shifts are those of like states in self-consistent r²SCAN+U, at the edges' k-points and others near them in energy. That run has a U of 4 eV, starts from the collinear filling of the d orbitals, and tries no other. These values with the coupling are unsure, since on Ru the coupling may be strong enough to reorder a shell or to bring another level to the gap, which such shifts would miss.", "The remaining notes are on the crystal's structure and ground state.", "In its magnetic order, a distortion shifts atoms by up to 0.05 Å, which is averaged out in the structure that is given.", "The ground state leaves out spin–orbit coupling, which is strong on Ru, and can change or remove the moments, and with them the order and any gap."]}, "run_times": {"this_property": ["VASP, G₀W₀@r²SCAN quasiparticle energies with ground states in r²SCAN+U and r²SCAN, 2 runs (20 atoms, 672 bands, 100 eV screening cutoff, spin-polarised): 7.8 min (4 k-points) and 26 min (2×2×2 k-mesh) on 16 vCPUs (AMD EPYC).", "VASP, G₀W₀@r²SCAN quasiparticle energies with ground states in r²SCAN+U and r²SCAN, 2 runs (20 atoms, 4 k-points, spin-polarised): 72 min (2,560 bands, 260 eV screening cutoff) and 2.2 h (3,616 bands, 330 eV screening cutoff) on 32 vCPUs (AMD EPYC).", "VASP, ground state for G₀W₀, unfinished, 2 runs (10 atoms, 4 k-points): 75 to 80 s each on 16 vCPUs.", "VASP, r²SCAN+U band energies with and without spin–orbit coupling, including ground states in r²SCAN+U and r²SCAN (20 atoms, 4 k-points, spin-polarised): 19 min on 16 vCPUs (Intel Xeon).", "Together these used 122 vCPU-hours."]}}